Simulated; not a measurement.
{"material": "amorphous Sc₀.₇B₀.₃O₁.₅ on 4H-SiC", "family": "amorphous insulators on GaN and silicon carbide", "design": {"channel": "4H-SiC", "host": "Sc", "guest": "B", "share": 0.3, "nitrogen": 0}, "what": "one periodic stack of amorphous Sc₀.₇B₀.₃O₁.₅ and 4H-SiC(0001), with two interfaces", "formula": "Sc28B12C120H24O72Si120", "method": "Quenched from the melt with the learned potential PET-MAD, and partly relaxed in r²SCAN with the channel's inner planes held. The barriers use this stack's line-up, HSE06 edges for the channel, and dielectric-dependent PBE0 edges for the vibrating glass. The channel is two mirrored halves, whose backs are capped with hydrogen and face each other across a gap.", "check_against_measurements": {"summary": "Barriers for holes were compared with 18 photoemission values from three groups, mostly of simple oxides on GaN. A change of insulator within one group's values was 0.63 eV off, against 1.03 eV for predicting no change, but among the metal oxides alone it was hardly better than predicting no change. Barriers for electrons failed the same check (1.6 eV off, no better than no change), and oxynitrides, the interface's own dipole and the other properties are unchecked.", "properties": {"barrier for holes": {"bar": "missed, with an error in a change of 0.63 eV, where 0.5 was allowed and predicting no change gives 1.03", "least_change_taken_as_resolved": "0.65 eV"}}, "failed": {"barrier for electrons": "an error in a change of 1.63 eV, against a bar of 0.50 and 1.60 for predicting no change"}}, "known_limit": "Against 12 measured cases on GaN and SiC, ten of this method's conduction edges were within about 0.8 eV, as often high as low. MgO's was about 3 eV too low, and that of an oxide of Al and Ti 1.5 eV too high. So a change in the barrier for electrons between insulators was no better than predicting none.", "caveats": ["By our own rule, a cell is partly crystallised if its cations' strongest Bragg peak is over half a perfect crystal's. Glassy ones have 0.15 to 0.4 of it, and some lie between.", "The hybrid's gaps of these glasses can miss those of real films by about 2 eV either way. Silica's is 9.9 eV against a measured 8.9 (Afanas'ev and Stesmans, 2000), and MgO's barriers on GaN are 2.3 eV for holes and 0.1 for electrons, against a measured 1.2 and 2.8 (Supardan and colleagues, 2019)."], "quench_ps": 13.8, "partly_crystallised": false, "strongest_bragg_peak_of_the_cations": 0.212, "barriers_ev": {"electrons": 1.169, "holes": 2.398}, "r2scan_gap_at_one_k_point_ev": 2.532, "largest_force_left_ev_angstrom": 0.033, "structure_from_learned_potential": {"lattice_angstrom": [[9.228, 5.328, 0.0], [-9.228, 5.328, 0.0], [0.0, 0.0, 45.738]], "sites_fractional": [["Si", 0.9959, 0.4998, 0.598], ["Si", 0.1716, 0.8325, 0.5989], ["Si", 0.0014, 0.9991, 0.5996], ["Si", 0.1637, 0.3328, 0.6001], ["Si", 0.3319, 0.662, 0.5999], ["Si", 0.3337, 0.1676, 0.5994], ["Si", 0.503, 0.4999, 0.5998], ["Si", 0.6674, 0.8335, 0.5998], ["Si", 0.4999, 0.9995, 0.5994], ["Si", 0.6662, 0.3326, 0.5982], ["Si", 0.8329, 0.6671, 0.5965], ["Si", 0.8353, 0.1682, 0.5994], ["C", 0.1681, 0.6654, 0.5854], ["C", 0.3345, 0.0004, 0.5854], ["C", 0.1659, 0.1668, 0.5863], ["C", 0.3343, 0.4978, 0.5865], ["C", 0.4989, 0.8314, 0.5866], ["C", 0.5002, 0.3341, 0.5852], ["C", 0.6658, 0.6676, 0.5851], ["C", 0.8341, 0.9992, 0.586], ["C", 0.6667, 0.1654, 0.5858], ["C", 0.8309, 0.4993, 0.5842], ["C", 0.0037, 0.8339, 0.5855], ["C", 0.9999, 0.3345, 0.5849], ["Si", 0.1672, 0.6665, 0.5441], ["Si", 0.3336, 0.0001, 0.5441], ["Si", 0.1663, 0.1669, 0.5445], ["Si", 0.3333, 0.4995, 0.5446], ["Si", 0.4996, 0.8329, 0.5446], ["Si", 0.4998, 0.3335, 0.5441], ["Si", 0.6659, 0.6669, 0.5439], ["Si", 0.8334, 0.9997, 0.5445], ["Si", 0.6665, 0.1663, 0.5443], ["Si", 0.8327, 0.4995, 0.5435], ["Si", 0.0011, 0.834, 0.544], ["Si", 0.0, 0.3334, 0.5441], ["C", 0.1667, 0.5, 0.5305], ["C", 0.3333, 0.8333, 0.5305], ["C", 0.1667, 1.0, 0.5305], ["C", 0.3333, 0.3333, 0.5305], ["C", 0.5, 0.6667, 0.5305], ["C", 0.5, 0.1667, 0.5305], ["C", 0.6667, 0.5, 0.5305], ["C", 0.8333, 0.8333, 0.5305], ["C", 0.6667, 1.0, 0.5305], ["C", 0.8333, 0.3333, 0.5305], ["C", 0.0, 0.6667, 0.5305], ["C", 0.0, 0.1667, 0.5305], ["Si", 0.1667, 0.5, 0.4891], ["Si", 0.3333, 0.8333, 0.4891], ["Si", 0.1667, 1.0, 0.4891], ["Si", 0.3333, 0.3333, 0.4891], ["Si", 0.5, 0.6667, 0.4891], ["Si", 0.5, 0.1667, 0.4891], ["Si", 0.6667, 0.5, 0.4891], ["Si", 0.8333, 0.8333, 0.4891], ["Si", 0.6667, 1.0, 0.4891], ["Si", 0.8333, 0.3333, 0.4891], ["Si", 0.0, 0.6667, 0.4891], ["Si", 0.0, 0.1667, 0.4891], ["C", 0.1667, 0.6667, 0.4753], ["C", 0.3333, 0.0, 0.4753], ["C", 0.1667, 0.1667, 0.4753], ["C", 0.3333, 0.5, 0.4753], ["C", 0.5, 0.8333, 0.4753], ["C", 0.5, 0.3333, 0.4753], ["C", 0.6667, 0.6667, 0.4753], ["C", 0.8333, 0.0, 0.4753], ["C", 0.6667, 0.1667, 0.4753], ["C", 0.8333, 0.5, 0.4753], ["C", 0.0, 0.8333, 0.4753], ["C", 0.0, 0.3333, 0.4753], ["Si", 0.1667, 0.6667, 0.434], ["Si", 0.3333, 0.0, 0.434], ["Si", 0.1667, 0.1667, 0.434], ["Si", 0.3333, 0.5, 0.434], ["Si", 0.5, 0.8333, 0.434], ["Si", 0.5, 0.3333, 0.434], ["Si", 0.6667, 0.6667, 0.434], ["Si", 0.8333, 0.0, 0.434], ["Si", 0.6667, 0.1667, 0.434], ["Si", 0.8333, 0.5, 0.434], ["Si", 0.0, 0.8333, 0.434], ["Si", 0.0, 0.3333, 0.434], ["C", 1.0, 0.5, 0.4204], ["C", 0.1667, 0.8333, 0.4204], ["C", 0.0, 0.0, 0.4204], ["C", 0.1667, 0.3333, 0.4204], ["C", 0.3333, 0.6667, 0.4204], ["C", 0.3333, 0.1667, 0.4204], ["C", 0.5, 0.5, 0.4204], ["C", 0.6667, 0.8333, 0.4204], ["C", 0.5, 1.0, 0.4204], ["C", 0.6667, 0.3333, 0.4204], ["C", 0.8333, 0.6667, 0.4204], ["C", 0.8333, 0.1667, 0.4204], ["Si", 1.0, 0.5, 0.379], ["Si", 0.1667, 0.8333, 0.379], ["Si", 0.0, 0.0, 0.379], ["Si", 0.1667, 0.3333, 0.379], ["Si", 0.3333, 0.6667, 0.379], ["Si", 0.3333, 0.1667, 0.379], ["Si", 0.5, 0.5, 0.379], ["Si", 0.6667, 0.8333, 0.379], ["Si", 0.5, 1.0, 0.379], ["Si", 0.6667, 0.3333, 0.379], ["Si", 0.8333, 0.6667, 0.379], ["Si", 0.8333, 0.1667, 0.379], ["C", 0.1667, 0.6667, 0.3652], ["C", 0.3333, 0.0, 0.3652], ["C", 0.1667, 0.1667, 0.3652], ["C", 0.3333, 0.5, 0.3652], ["C", 0.5, 0.8333, 0.3652], ["C", 0.5, 0.3333, 0.3652], ["C", 0.6667, 0.6667, 0.3652], ["C", 0.8333, 0.0, 0.3652], ["C", 0.6667, 0.1667, 0.3652], ["C", 0.8333, 0.5, 0.3652], ["C", 0.0, 0.8333, 0.3652], ["C", 0.0, 0.3333, 0.3652], ["H", 0.1667, 0.6667, 0.3418], ["H", 0.3333, 0.0, 0.3418], ["H", 0.1667, 0.1667, 0.3418], ["H", 0.3333, 0.5, 0.3418], ["H", 0.5, 0.8333, 0.3418], ["H", 0.5, 0.3333, 0.3418], ["H", 0.6667, 0.6667, 0.3418], ["H", 0.8333, 0.0, 0.3418], ["H", 0.6667, 0.1667, 0.3418], ["H", 0.8333, 0.5, 0.3418], ["H", 0.0, 0.8333, 0.3418], ["H", 0.0, 0.3333, 0.3418], ["Si", 0.9994, 0.5011, 0.9999], ["Si", 0.1694, 0.8391, 0.0017], ["Si", 0.9982, 0.0027, 0.9994], ["Si", 0.1661, 0.334, 0.9987], ["Si", 0.3358, 0.6692, 0.0022], ["Si", 0.3352, 0.1714, 0.0002], ["Si", 0.4995, 0.5042, 0.9984], ["Si", 0.6668, 0.8375, 0.9999], ["Si", 0.501, 0.005, 0.9988], ["Si", 0.6676, 0.3378, 0.0004], ["Si", 0.837, 0.6727, 0.9989], ["Si", 0.8319, 0.1655, 0.9975], ["C", 0.1665, 0.6685, 0.0138], ["C", 0.3354, 0.0045, 0.014], ["C", 0.1662, 0.1679, 0.0132], ["C", 0.3335, 0.5006, 0.0138], ["C", 0.5013, 0.8382, 0.0139], ["C", 0.5014, 0.339, 0.0135], ["C", 0.6677, 0.6692, 0.0123], ["C", 0.8332, 0.0021, 0.0136], ["C", 0.6682, 0.1701, 0.013], ["C", 0.8349, 0.5045, 0.0133], ["C", 0.0008, 0.8371, 0.0137], ["C", 0.999, 0.3339, 0.0123], ["Si", 0.1663, 0.6666, 0.0553], ["Si", 0.3341, 0.0011, 0.0551], ["Si", 0.1663, 0.1667, 0.0546], ["Si", 0.3334, 0.4995, 0.055], ["Si", 0.5008, 0.8348, 0.0551], ["Si", 0.5002, 0.3346, 0.0549], ["Si", 0.6668, 0.6668, 0.0544], ["Si", 0.8333, 0.0006, 0.0548], ["Si", 0.6671, 0.167, 0.0545], ["Si", 0.8336, 0.5008, 0.0549], ["Si", 0.9997, 0.8341, 0.055], ["Si", 0.9995, 0.333, 0.0543], ["C", 0.1667, 0.5, 0.0687], ["C", 0.3333, 0.8333, 0.0687], ["C", 0.1667, 1.0, 0.0687], ["C", 0.3333, 0.3333, 0.0687], ["C", 0.5, 0.6667, 0.0687], ["C", 0.5, 0.1667, 0.0687], ["C", 0.6667, 0.5, 0.0687], ["C", 0.8333, 0.8333, 0.0687], ["C", 0.6667, 1.0, 0.0687], ["C", 0.8333, 0.3333, 0.0687], ["C", 0.0, 0.6667, 0.0687], ["C", 0.0, 0.1667, 0.0687], ["Si", 0.1667, 0.5, 0.1101], ["Si", 0.3333, 0.8333, 0.1101], ["Si", 0.1667, 1.0, 0.1101], ["Si", 0.3333, 0.3333, 0.1101], ["Si", 0.5, 0.6667, 0.1101], ["Si", 0.5, 0.1667, 0.1101], ["Si", 0.6667, 0.5, 0.1101], ["Si", 0.8333, 0.8333, 0.1101], ["Si", 0.6667, 1.0, 0.1101], ["Si", 0.8333, 0.3333, 0.1101], ["Si", 0.0, 0.6667, 0.1101], ["Si", 0.0, 0.1667, 0.1101], ["C", 0.1667, 0.6667, 0.1239], ["C", 0.3333, 0.0, 0.1239], ["C", 0.1667, 0.1667, 0.1239], ["C", 0.3333, 0.5, 0.1239], ["C", 0.5, 0.8333, 0.1239], ["C", 0.5, 0.3333, 0.1239], ["C", 0.6667, 0.6667, 0.1239], ["C", 0.8333, 0.0, 0.1239], ["C", 0.6667, 0.1667, 0.1239], ["C", 0.8333, 0.5, 0.1239], ["C", 0.0, 0.8333, 0.1239], ["C", 0.0, 0.3333, 0.1239], ["Si", 0.1667, 0.6667, 0.1652], ["Si", 0.3333, 0.0, 0.1652], ["Si", 0.1667, 0.1667, 0.1652], ["Si", 0.3333, 0.5, 0.1652], ["Si", 0.5, 0.8333, 0.1652], ["Si", 0.5, 0.3333, 0.1652], ["Si", 0.6667, 0.6667, 0.1652], ["Si", 0.8333, 0.0, 0.1652], ["Si", 0.6667, 0.1667, 0.1652], ["Si", 0.8333, 0.5, 0.1652], ["Si", 0.0, 0.8333, 0.1652], ["Si", 0.0, 0.3333, 0.1652], ["C", 1.0, 0.5, 0.1788], ["C", 0.1667, 0.8333, 0.1788], ["C", 0.0, 0.0, 0.1788], ["C", 0.1667, 0.3333, 0.1788], ["C", 0.3333, 0.6667, 0.1788], ["C", 0.3333, 0.1667, 0.1788], ["C", 0.5, 0.5, 0.1788], ["C", 0.6667, 0.8333, 0.1788], ["C", 0.5, 1.0, 0.1788], ["C", 0.6667, 0.3333, 0.1788], ["C", 0.8333, 0.6667, 0.1788], ["C", 0.8333, 0.1667, 0.1788], ["Si", 1.0, 0.5, 0.2202], ["Si", 0.1667, 0.8333, 0.2202], ["Si", 0.0, 0.0, 0.2202], ["Si", 0.1667, 0.3333, 0.2202], ["Si", 0.3333, 0.6667, 0.2202], ["Si", 0.3333, 0.1667, 0.2202], ["Si", 0.5, 0.5, 0.2202], ["Si", 0.6667, 0.8333, 0.2202], ["Si", 0.5, 1.0, 0.2202], ["Si", 0.6667, 0.3333, 0.2202], ["Si", 0.8333, 0.6667, 0.2202], ["Si", 0.8333, 0.1667, 0.2202], ["C", 0.1667, 0.6667, 0.234], ["C", 0.3333, 0.0, 0.234], ["C", 0.1667, 0.1667, 0.234], ["C", 0.3333, 0.5, 0.234], ["C", 0.5, 0.8333, 0.234], ["C", 0.5, 0.3333, 0.234], ["C", 0.6667, 0.6667, 0.234], ["C", 0.8333, 0.0, 0.234], ["C", 0.6667, 0.1667, 0.234], ["C", 0.8333, 0.5, 0.234], ["C", 0.0, 0.8333, 0.234], ["C", 0.0, 0.3333, 0.234], ["H", 0.1667, 0.6667, 0.2574], ["H", 0.3333, 0.0, 0.2574], ["H", 0.1667, 0.1667, 0.2574], ["H", 0.3333, 0.5, 0.2574], ["H", 0.5, 0.8333, 0.2574], ["H", 0.5, 0.3333, 0.2574], ["H", 0.6667, 0.6667, 0.2574], ["H", 0.8333, 0.0, 0.2574], ["H", 0.6667, 0.1667, 0.2574], ["H", 0.8333, 0.5, 0.2574], ["H", 0.0, 0.8333, 0.2574], ["H", 0.0, 0.3333, 0.2574], ["Sc", 0.8319, 0.5099, 0.9386], ["Sc", 0.7008, 0.6086, 0.7647], ["O", 0.6621, 0.3335, 0.6341], ["O", 0.5815, 0.6995, 0.7606], ["Sc", 0.7668, 0.7513, 0.8854], ["O", 0.5213, 0.5095, 0.6362], ["O", 0.7102, 0.3309, 0.9091], ["O", 0.6629, 0.3708, 0.861], ["Sc", 0.5102, 0.1751, 0.9389], ["Sc", 0.9623, 0.1324, 0.6622], ["Sc", 0.6359, 0.2961, 0.7732], ["O", 0.4294, 0.1346, 0.788], ["Sc", 0.1123, 0.7347, 0.8741], ["B", 0.979, 0.5617, 0.7695], ["Sc", 0.0471, 0.8057, 0.8138], ["O", 0.9862, 0.9922, 0.9633], ["O", 0.9678, 0.585, 0.8432], ["O", 0.2012, 0.9644, 0.9039], ["Sc", 0.0038, 0.8129, 0.6562], ["O", 0.0332, 0.8722, 0.7], ["O", 0.1663, 0.1918, 0.6918], ["O", 0.3377, 0.6721, 0.9664], ["O", 0.3393, 0.6635, 0.7559], ["O", 0.0346, 0.1857, 0.8723], ["B", 0.5856, 0.4251, 0.7094], ["O", 0.7983, 0.1032, 0.8957], ["O", 0.5616, 0.058, 0.8384], ["O", 0.0214, 0.6767, 0.9158], ["O", 0.4656, 0.0731, 0.8972], ["O", 0.6446, 0.8, 0.9081], ["O", 0.852, 0.6798, 0.9625], ["O", 0.1747, 0.501, 0.8122], ["Sc", 0.7486, 0.5231, 0.827], ["O", 0.9875, 0.5061, 0.6334], ["O", 0.2018, 0.6586, 0.6883], ["O", 0.8313, 0.7355, 0.8022], ["O", 0.4926, 0.9978, 0.6356], ["O", 0.4891, 0.5108, 0.9616], ["O", 0.2394, 0.8206, 0.8335], ["Sc", 0.1909, 0.5582, 0.7257], ["O", 0.5805, 0.3246, 0.6896], ["Sc", 0.2639, 0.6946, 0.7996], ["B", 0.663, 0.8766, 0.6643], ["B", 0.9026, 0.1729, 0.8743], ["O", 0.6962, 0.6801, 0.8445], ["O", 0.0002, 0.5115, 0.9633], ["O", 0.2535, 0.0864, 0.7507], ["Sc", 0.6568, 0.1656, 0.8752], ["O", 0.9297, 0.9245, 0.9074], ["O", 0.0153, 0.5098, 0.7459], ["Sc", 0.0403, 0.8724, 0.9368], ["Sc", 0.3244, 0.3417, 0.9378], ["O", 0.3749, 0.2256, 0.9105], ["O", 0.3078, 0.1142, 0.8629], ["Sc", 0.2187, 0.0495, 0.7101], ["O", 0.0015, 0.8404, 0.8567], ["O", 0.7763, 0.9151, 0.822], ["O", 0.603, 0.4406, 0.7972], ["Sc", 0.4884, 0.1651, 0.6588], ["Sc", 0.0404, 0.4385, 0.8436], ["B", 0.7647, 0.7851, 0.8228], ["Sc", 0.6653, 0.0124, 0.8072], ["O", 0.4901, 0.8224, 0.7911], ["O", 0.6024, 0.416, 0.7382], ["O", 0.3434, 0.1713, 0.6346], ["O", 0.8607, 0.7079, 0.7357], ["O", 0.292, 0.4577, 0.6973], ["O", 0.8319, 0.6699, 0.6323], ["Sc", 0.8072, 0.9911, 0.9346], ["O", 0.659, 0.836, 0.964], ["O", 0.1767, 0.8277, 0.6353], ["O", 0.1726, 0.8413, 0.9654], ["O", 0.5896, 0.5438, 0.6947], ["O", 0.8266, 0.1466, 0.9623], ["O", 0.0025, 0.9903, 0.636], ["Sc", 0.4606, 0.5902, 0.6703], ["O", 0.8801, 0.6393, 0.6856], ["O", 0.6608, 0.8247, 0.6358], ["O", 0.7846, 0.9676, 0.678], ["B", 0.6932, 0.4203, 0.889], ["O", 0.7268, 0.5537, 0.9], ["Sc", 0.371, 0.0412, 0.8297], ["O", 0.3219, 0.6489, 0.6366], ["B", 0.919, 0.7336, 0.7095], ["O", 0.1724, 0.33, 0.9633], ["O", 0.1509, 0.3356, 0.6359], ["O", 0.1877, 0.006, 0.8007], ["B", 0.2737, 0.5822, 0.8978], ["O", 0.3341, 0.5042, 0.909], ["B", 0.2883, 0.079, 0.7787], ["Sc", 0.1223, 0.491, 0.6584], ["O", 0.3223, 0.7168, 0.9108], ["O", 0.0444, 0.3249, 0.6903], ["B", 0.4792, 0.7302, 0.7681], ["O", 0.1652, 0.5464, 0.8778], ["O", 0.8615, 0.2411, 0.853], ["O", 0.3498, 0.1863, 0.9645], ["O", 0.3517, 0.0041, 0.6865], ["B", 0.1719, 0.3208, 0.6942], ["Sc", 0.3483, 0.8336, 0.6655], ["Sc", 0.1804, 0.6821, 0.944], ["O", 0.67, 0.3474, 0.9643], ["B", 0.3441, 0.0974, 0.8935], ["O", 0.7108, 0.1679, 0.7808], ["Sc", 0.7034, 0.5057, 0.6604], ["Sc", 0.4911, 0.6882, 0.9364], ["O", 0.5266, 0.8039, 0.6779], ["Sc", 0.0928, 0.0352, 0.8755], ["O", 0.0865, 0.6934, 0.7819], ["O", 0.8441, 0.4943, 0.782], ["O", 0.8452, 0.1693, 0.6345], ["O", 0.4977, 0.0164, 0.9633]]}, "structure_after_r2scan": {"lattice_angstrom": [[9.228, 5.328, 0.0], [-9.228, 5.328, 0.0], [0.0, 0.0, 45.738]], "sites_fractional": [["Si", 0.9961, 0.4985, 0.5984], ["Si", 0.171, 0.8312, 0.5991], ["Si", 0.001, 0.9979, 0.5994], ["Si", 0.1637, 0.3315, 0.6002], ["Si", 0.3314, 0.6606, 0.5999], ["Si", 0.334, 0.1665, 0.5997], ["Si", 0.5031, 0.4986, 0.5997], ["Si", 0.6668, 0.832, 0.5998], ["Si", 0.4998, 0.9983, 0.5994], ["Si", 0.6664, 0.3315, 0.5983], ["Si", 0.8323, 0.6655, 0.5967], ["Si", 0.8349, 0.1666, 0.5996], ["C", 0.1676, 0.6642, 0.5856], ["C", 0.3341, 0.9993, 0.5856], ["C", 0.1662, 0.1659, 0.5864], ["C", 0.3342, 0.4968, 0.5866], ["C", 0.4987, 0.8303, 0.5867], ["C", 0.5001, 0.3326, 0.5853], ["C", 0.6657, 0.6668, 0.5852], ["C", 0.8336, 0.9978, 0.5861], ["C", 0.6667, 0.1644, 0.5858], ["C", 0.8312, 0.4984, 0.5844], ["C", 0.0031, 0.8325, 0.5856], ["C", 0.9996, 0.3332, 0.5851], ["Si", 0.1672, 0.6663, 0.5442], ["Si", 0.3334, 0.9999, 0.5443], ["Si", 0.1665, 0.1667, 0.5446], ["Si", 0.3334, 0.4992, 0.5446], ["Si", 0.4995, 0.8326, 0.5446], ["Si", 0.4998, 0.3333, 0.5442], ["Si", 0.666, 0.6666, 0.544], ["Si", 0.8333, 0.9995, 0.5445], ["Si", 0.6666, 0.1662, 0.5443], ["Si", 0.8327, 0.4992, 0.5436], ["Si", 0.0011, 0.8336, 0.5441], ["Si", 0.9999, 0.3332, 0.5442], ["C", 0.1667, 0.5, 0.5305], ["C", 0.3333, 0.8333, 0.5305], ["C", 0.1667, 1.0, 0.5305], ["C", 0.3333, 0.3333, 0.5305], ["C", 0.5, 0.6667, 0.5305], ["C", 0.5, 0.1667, 0.5305], ["C", 0.6667, 0.5, 0.5305], ["C", 0.8333, 0.8333, 0.5305], ["C", 0.6667, 1.0, 0.5305], ["C", 0.8333, 0.3333, 0.5305], ["C", 0.0, 0.6667, 0.5305], ["C", 0.0, 0.1667, 0.5305], ["Si", 0.1667, 0.5, 0.4891], ["Si", 0.3333, 0.8333, 0.4891], ["Si", 0.1667, 1.0, 0.4891], ["Si", 0.3333, 0.3333, 0.4891], ["Si", 0.5, 0.6667, 0.4891], ["Si", 0.5, 0.1667, 0.4891], ["Si", 0.6667, 0.5, 0.4891], ["Si", 0.8333, 0.8333, 0.4891], ["Si", 0.6667, 1.0, 0.4891], ["Si", 0.8333, 0.3333, 0.4891], ["Si", 0.0, 0.6667, 0.4891], ["Si", 0.0, 0.1667, 0.4891], ["C", 0.1667, 0.6667, 0.4753], ["C", 0.3333, 0.0, 0.4753], ["C", 0.1667, 0.1667, 0.4753], ["C", 0.3333, 0.5, 0.4753], ["C", 0.5, 0.8333, 0.4753], ["C", 0.5, 0.3333, 0.4753], ["C", 0.6667, 0.6667, 0.4753], ["C", 0.8333, 0.0, 0.4753], ["C", 0.6667, 0.1667, 0.4753], ["C", 0.8333, 0.5, 0.4753], ["C", 0.0, 0.8333, 0.4753], ["C", 0.0, 0.3333, 0.4753], ["Si", 0.1667, 0.6667, 0.434], ["Si", 0.3333, 0.0, 0.434], ["Si", 0.1667, 0.1667, 0.434], ["Si", 0.3333, 0.5, 0.434], ["Si", 0.5, 0.8333, 0.434], ["Si", 0.5, 0.3333, 0.434], ["Si", 0.6667, 0.6667, 0.434], ["Si", 0.8333, 0.0, 0.434], ["Si", 0.6667, 0.1667, 0.434], ["Si", 0.8333, 0.5, 0.434], ["Si", 0.0, 0.8333, 0.434], ["Si", 0.0, 0.3333, 0.434], ["C", 1.0, 0.5, 0.4204], ["C", 0.1667, 0.8333, 0.4204], ["C", 0.0, 0.0, 0.4204], ["C", 0.1667, 0.3333, 0.4204], ["C", 0.3333, 0.6667, 0.4204], ["C", 0.3333, 0.1667, 0.4204], ["C", 0.5, 0.5, 0.4204], ["C", 0.6667, 0.8333, 0.4204], ["C", 0.5, 1.0, 0.4204], ["C", 0.6667, 0.3333, 0.4204], ["C", 0.8333, 0.6667, 0.4204], ["C", 0.8333, 0.1667, 0.4204], ["Si", 1.0, 0.5, 0.379], ["Si", 0.1667, 0.8333, 0.379], ["Si", 0.0, 0.0, 0.379], ["Si", 0.1667, 0.3333, 0.379], ["Si", 0.3333, 0.6667, 0.379], ["Si", 0.3333, 0.1667, 0.379], ["Si", 0.5, 0.5, 0.379], ["Si", 0.6667, 0.8333, 0.379], ["Si", 0.5, 1.0, 0.379], ["Si", 0.6667, 0.3333, 0.379], ["Si", 0.8333, 0.6667, 0.379], ["Si", 0.8333, 0.1667, 0.379], ["C", 0.1667, 0.6667, 0.3652], ["C", 0.3333, 0.0, 0.3652], ["C", 0.1667, 0.1667, 0.3652], ["C", 0.3333, 0.5, 0.3652], ["C", 0.5, 0.8333, 0.3652], ["C", 0.5, 0.3333, 0.3652], ["C", 0.6667, 0.6667, 0.3652], ["C", 0.8333, 0.0, 0.3652], ["C", 0.6667, 0.1667, 0.3652], ["C", 0.8333, 0.5, 0.3652], ["C", 0.0, 0.8333, 0.3652], ["C", 0.0, 0.3333, 0.3652], ["H", 0.1667, 0.6667, 0.3418], ["H", 0.3333, 0.0, 0.3418], ["H", 0.1667, 0.1667, 0.3418], ["H", 0.3333, 0.5, 0.3418], ["H", 0.5, 0.8333, 0.3418], ["H", 0.5, 0.3333, 0.3418], ["H", 0.6667, 0.6667, 0.3418], ["H", 0.8333, 0.0, 0.3418], ["H", 0.6667, 0.1667, 0.3418], ["H", 0.8333, 0.5, 0.3418], ["H", 0.0, 0.8333, 0.3418], ["H", 0.0, 0.3333, 0.3418], ["Si", 0.9987, 0.4991, 0.0001], ["Si", 0.1683, 0.837, 0.0016], ["Si", 0.9966, 0.0003, 0.9996], ["Si", 0.1654, 0.3322, 0.9988], ["Si", 0.3344, 0.6679, 0.0021], ["Si", 0.3341, 0.1693, 0.0004], ["Si", 0.4983, 0.5022, 0.999], ["Si", 0.6651, 0.8348, 0.0003], ["Si", 0.4999, 0.003, 0.9993], ["Si", 0.6667, 0.3359, 0.0009], ["Si", 0.8355, 0.6699, 0.9991], ["Si", 0.8307, 0.1634, 0.9978], ["C", 0.1657, 0.6671, 0.0139], ["C", 0.3341, 0.0026, 0.0141], ["C", 0.165, 0.1659, 0.0132], ["C", 0.3323, 0.4996, 0.0138], ["C", 0.5001, 0.8362, 0.014], ["C", 0.5002, 0.337, 0.0137], ["C", 0.6668, 0.6673, 0.0126], ["C", 0.8318, 0.9999, 0.0137], ["C", 0.6675, 0.1686, 0.0132], ["C", 0.8342, 0.5027, 0.0135], ["C", 0.9999, 0.8352, 0.0136], ["C", 0.9982, 0.3321, 0.0123], ["Si", 0.1662, 0.6664, 0.0553], ["Si", 0.3336, 0.0007, 0.0551], ["Si", 0.1661, 0.1662, 0.0547], ["Si", 0.3331, 0.4993, 0.0549], ["Si", 0.5004, 0.8344, 0.0551], ["Si", 0.4999, 0.3343, 0.055], ["Si", 0.6666, 0.6664, 0.0545], ["Si", 0.833, 0.0001, 0.0548], ["Si", 0.6671, 0.1667, 0.0546], ["Si", 0.8335, 0.5005, 0.0549], ["Si", 0.9996, 0.8337, 0.055], ["Si", 0.9993, 0.3326, 0.0543], ["C", 0.1667, 0.5, 0.0687], ["C", 0.3333, 0.8333, 0.0687], ["C", 0.1667, 1.0, 0.0687], ["C", 0.3333, 0.3333, 0.0687], ["C", 0.5, 0.6667, 0.0687], ["C", 0.5, 0.1667, 0.0687], ["C", 0.6667, 0.5, 0.0687], ["C", 0.8333, 0.8333, 0.0687], ["C", 0.6667, 1.0, 0.0687], ["C", 0.8333, 0.3333, 0.0687], ["C", 0.0, 0.6667, 0.0687], ["C", 0.0, 0.1667, 0.0687], ["Si", 0.1667, 0.5, 0.1101], ["Si", 0.3333, 0.8333, 0.1101], ["Si", 0.1667, 1.0, 0.1101], ["Si", 0.3333, 0.3333, 0.1101], ["Si", 0.5, 0.6667, 0.1101], ["Si", 0.5, 0.1667, 0.1101], ["Si", 0.6667, 0.5, 0.1101], ["Si", 0.8333, 0.8333, 0.1101], ["Si", 0.6667, 1.0, 0.1101], ["Si", 0.8333, 0.3333, 0.1101], ["Si", 0.0, 0.6667, 0.1101], ["Si", 0.0, 0.1667, 0.1101], ["C", 0.1667, 0.6667, 0.1239], ["C", 0.3333, 0.0, 0.1239], ["C", 0.1667, 0.1667, 0.1239], ["C", 0.3333, 0.5, 0.1239], ["C", 0.5, 0.8333, 0.1239], ["C", 0.5, 0.3333, 0.1239], ["C", 0.6667, 0.6667, 0.1239], ["C", 0.8333, 0.0, 0.1239], ["C", 0.6667, 0.1667, 0.1239], ["C", 0.8333, 0.5, 0.1239], ["C", 0.0, 0.8333, 0.1239], ["C", 0.0, 0.3333, 0.1239], ["Si", 0.1667, 0.6667, 0.1652], ["Si", 0.3333, 0.0, 0.1652], ["Si", 0.1667, 0.1667, 0.1652], ["Si", 0.3333, 0.5, 0.1652], ["Si", 0.5, 0.8333, 0.1652], ["Si", 0.5, 0.3333, 0.1652], ["Si", 0.6667, 0.6667, 0.1652], ["Si", 0.8333, 0.0, 0.1652], ["Si", 0.6667, 0.1667, 0.1652], ["Si", 0.8333, 0.5, 0.1652], ["Si", 0.0, 0.8333, 0.1652], ["Si", 0.0, 0.3333, 0.1652], ["C", 1.0, 0.5, 0.1788], ["C", 0.1667, 0.8333, 0.1788], ["C", 0.0, 0.0, 0.1788], ["C", 0.1667, 0.3333, 0.1788], ["C", 0.3333, 0.6667, 0.1788], ["C", 0.3333, 0.1667, 0.1788], ["C", 0.5, 0.5, 0.1788], ["C", 0.6667, 0.8333, 0.1788], ["C", 0.5, 1.0, 0.1788], ["C", 0.6667, 0.3333, 0.1788], ["C", 0.8333, 0.6667, 0.1788], ["C", 0.8333, 0.1667, 0.1788], ["Si", 1.0, 0.5, 0.2202], ["Si", 0.1667, 0.8333, 0.2202], ["Si", 0.0, 0.0, 0.2202], ["Si", 0.1667, 0.3333, 0.2202], ["Si", 0.3333, 0.6667, 0.2202], ["Si", 0.3333, 0.1667, 0.2202], ["Si", 0.5, 0.5, 0.2202], ["Si", 0.6667, 0.8333, 0.2202], ["Si", 0.5, 1.0, 0.2202], ["Si", 0.6667, 0.3333, 0.2202], ["Si", 0.8333, 0.6667, 0.2202], ["Si", 0.8333, 0.1667, 0.2202], ["C", 0.1667, 0.6667, 0.234], ["C", 0.3333, 0.0, 0.234], ["C", 0.1667, 0.1667, 0.234], ["C", 0.3333, 0.5, 0.234], ["C", 0.5, 0.8333, 0.234], ["C", 0.5, 0.3333, 0.234], ["C", 0.6667, 0.6667, 0.234], ["C", 0.8333, 0.0, 0.234], ["C", 0.6667, 0.1667, 0.234], ["C", 0.8333, 0.5, 0.234], ["C", 0.0, 0.8333, 0.234], ["C", 0.0, 0.3333, 0.234], ["H", 0.1667, 0.6667, 0.2574], ["H", 0.3333, 0.0, 0.2574], ["H", 0.1667, 0.1667, 0.2574], ["H", 0.3333, 0.5, 0.2574], ["H", 0.5, 0.8333, 0.2574], ["H", 0.5, 0.3333, 0.2574], ["H", 0.6667, 0.6667, 0.2574], ["H", 0.8333, 0.0, 0.2574], ["H", 0.6667, 0.1667, 0.2574], ["H", 0.8333, 0.5, 0.2574], ["H", 0.0, 0.8333, 0.2574], ["H", 0.0, 0.3333, 0.2574], ["Sc", 0.8306, 0.5044, 0.9392], ["Sc", 0.7151, 0.599, 0.7653], ["O", 0.6626, 0.3318, 0.6343], ["O", 0.5989, 0.696, 0.7649], ["Sc", 0.755, 0.7351, 0.8867], ["O", 0.5213, 0.5063, 0.6361], ["O", 0.7124, 0.3192, 0.9103], ["O", 0.6561, 0.3526, 0.8626], ["Sc", 0.5108, 0.1725, 0.9399], ["Sc", 0.9612, 0.1287, 0.6617], ["Sc", 0.6383, 0.2839, 0.7734], ["O", 0.4314, 0.1201, 0.7893], ["Sc", 0.1029, 0.695, 0.8728], ["B", 0.9882, 0.5496, 0.768], ["Sc", 0.05, 0.7869, 0.8136], ["O", 0.9815, 0.9875, 0.9634], ["O", 0.9605, 0.5492, 0.8431], ["O", 0.202, 0.997, 0.9091], ["Sc", 0.0017, 0.8126, 0.656], ["O", 0.038, 0.8697, 0.6997], ["O", 0.1718, 0.1894, 0.6929], ["O", 0.3353, 0.6715, 0.9662], ["O", 0.3584, 0.6624, 0.7583], ["O", 0.0261, 0.1683, 0.8707], ["B", 0.5847, 0.4221, 0.7096], ["O", 0.7952, 0.0907, 0.896], ["O", 0.5495, 0.0332, 0.8416], ["O", 0.0211, 0.6739, 0.9153], ["O", 0.4582, 0.0641, 0.8993], ["O", 0.6361, 0.7881, 0.9085], ["O", 0.8496, 0.6742, 0.9627], ["O", 0.181, 0.4851, 0.8143], ["Sc", 0.7466, 0.5053, 0.8295], ["O", 0.9887, 0.5035, 0.6339], ["O", 0.2085, 0.6587, 0.6891], ["O", 0.835, 0.7205, 0.8044], ["O", 0.4933, 0.996, 0.6357], ["O", 0.4874, 0.5075, 0.9622], ["O", 0.238, 0.7993, 0.8344], ["Sc", 0.2151, 0.5664, 0.7264], ["O", 0.5814, 0.3226, 0.6897], ["Sc", 0.2727, 0.6789, 0.8013], ["B", 0.664, 0.8726, 0.6645], ["B", 0.8907, 0.1474, 0.873], ["O", 0.6923, 0.6593, 0.8455], ["O", 0.9997, 0.5095, 0.9636], ["O", 0.2583, 0.0696, 0.7512], ["Sc", 0.6483, 0.1482, 0.8773], ["O", 0.9203, 0.9076, 0.9068], ["O", 0.0336, 0.4979, 0.7456], ["Sc", 0.0379, 0.8694, 0.9371], ["Sc", 0.3252, 0.3361, 0.9384], ["O", 0.4, 0.2442, 0.9096], ["O", 0.3043, 0.1023, 0.864], ["Sc", 0.2235, 0.0461, 0.7103], ["O", 0.0103, 0.8186, 0.8573], ["O", 0.7831, 0.9004, 0.8263], ["O", 0.6116, 0.4242, 0.7982], ["Sc", 0.4912, 0.1637, 0.6587], ["Sc", 0.0359, 0.4015, 0.843], ["B", 0.7671, 0.7685, 0.8248], ["Sc", 0.6779, 0.0109, 0.8127], ["O", 0.5028, 0.8159, 0.7951], ["O", 0.6002, 0.4107, 0.7385], ["O", 0.3444, 0.1691, 0.635], ["O", 0.8742, 0.7054, 0.7364], ["O", 0.2912, 0.4546, 0.697], ["O", 0.8312, 0.6671, 0.6325], ["Sc", 0.8065, 0.9855, 0.9359], ["O", 0.6562, 0.8308, 0.9643], ["O", 0.1747, 0.8257, 0.6357], ["O", 0.1696, 0.8363, 0.9653], ["O", 0.5868, 0.54, 0.6949], ["O", 0.8243, 0.1421, 0.9626], ["O", 0.0025, 0.989, 0.6358], ["Sc", 0.4599, 0.588, 0.6694], ["O", 0.8788, 0.6381, 0.6856], ["O", 0.6591, 0.8207, 0.6359], ["O", 0.787, 0.9604, 0.6783], ["B", 0.688, 0.4044, 0.8905], ["O", 0.7211, 0.5385, 0.9009], ["Sc", 0.3666, 0.0243, 0.8311], ["O", 0.3209, 0.6457, 0.6368], ["B", 0.9247, 0.7317, 0.7095], ["O", 0.1728, 0.3271, 0.9635], ["O", 0.1512, 0.3338, 0.636], ["O", 0.1884, 0.9875, 0.801], ["B", 0.2629, 0.5638, 0.8979], ["O", 0.3304, 0.4964, 0.9101], ["B", 0.2916, 0.062, 0.7792], ["Sc", 0.1217, 0.4874, 0.659], ["O", 0.3037, 0.7018, 0.9083], ["O", 0.0433, 0.316, 0.6896], ["B", 0.4971, 0.7281, 0.7717], ["O", 0.1493, 0.5113, 0.8784], ["O", 0.8419, 0.2022, 0.8502], ["O", 0.3491, 0.1836, 0.9647], ["O", 0.3562, 0.0021, 0.6868], ["B", 0.1718, 0.3156, 0.6941], ["Sc", 0.348, 0.8317, 0.665], ["Sc", 0.1765, 0.6775, 0.9436], ["O", 0.6693, 0.3458, 0.9649], ["B", 0.3463, 0.1053, 0.8951], ["O", 0.7178, 0.1661, 0.7865], ["Sc", 0.7017, 0.5034, 0.6603], ["Sc", 0.4871, 0.6799, 0.9375], ["O", 0.5274, 0.8011, 0.6782], ["Sc", 0.087, 0.0165, 0.8753], ["O", 0.0945, 0.6752, 0.7826], ["O", 0.8484, 0.4884, 0.7775], ["O", 0.8429, 0.1654, 0.6348], ["O", 0.4969, 0.0128, 0.9639]]}, "definitions": "The barrier for holes is the channel's valence edge less the insulator's, and that for electrons is the insulator's conduction edge less the channel's. By our own rule, the glass's valence edge passes over one filled level for every 20 anions, which in oxides usually puts it 0.2 to 0.7 eV under the highest, and with nitrogen can put it further. Its conduction edge passes over up to as many empty levels that are spread over fewer than ten atoms.", "run_times": ["r²SCAN and HSE06 on the channel's crystal (8 atoms): 8 s on 16 vCPUs (Intel Xeon).", "melt, quench and vibrations of the glass with PET-MAD, 6 runs (115 atoms): 2,569 to 2,787 s each on 4 vCPUs (AMD EPYC).", "r²SCAN relaxation of the glass in the DFT code, 6 runs (115 atoms): 345 to 690 s each on 16 vCPUs (Intel Xeon).", "levels of the glass in the DFT code, once with HSE06 and twice with dielectric-dependent PBE0, 6 runs (115 atoms): 360 to 663 s each on 16 vCPUs (Intel Xeon).", "melt and quench of the insulator on the channel with PET-MAD, 10 runs (280 atoms): 1,149 to 1,436 s each on 16 vCPUs (AMD EPYC).", "r²SCAN relaxation of the stack in the DFT code, 10 runs (376 atoms): 237 to 563 s each on 16 vCPUs (Intel Xeon)."]}